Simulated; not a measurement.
{"formula": "PrCu4Al8", "space_group": "I4/mmm", "property": "orbital make-up of the electronic states", "method": {"name": "r²SCAN, with Löwdin's projections of the states", "program": "our DFT code", "known_error": "In our tests on 61 crystals, our DFT code and VASP agreed within 0.05 eV on a centre and 1 point on a share nine times in ten, but another choice of orbitals often changes a share by 10 to 60% of itself, and typically moves a centre by 0.1 eV, or by 0.3 for an early metal's d and 0.7 for a metal's p."}, "notes": ["Our DFT code projects the states on free atoms' orbitals, made orthogonal by Löwdin's method, and our own script averages over energy, so counts and shares are approximate.", "A shell's centre is the mean energy of the middle 80% of its filled states, over all its element's atoms, and its marks are the means around their 10% and 90% points. Its count includes its share of the bonds, so a formally empty shell has one too.", "Energies are from the Fermi level, and states are counted down to −12 eV, or −17 for Pr 5d and Al 3p. A shell may have gaps between its marks, so its centre is a mean and needn't be a level. Weight in a distant band can pull a mark far out, and the centre too.", "Densities of states are of both spins, and are converged to about 5%, except beside narrow peaks and in dips. Those at the Fermi level are averaged over about 0.1 eV, so beside a steep edge they take in its tail.", "The rest of the states lies in shells that aren't named, such as most elements' outer s, or in no orbital, as between the atoms. Most metals' empty p shells aren't projected on, so their neighbours' counts and shares take in part of that weight.", "The d shell of Pr is wide enough to take in part of the neighbours' states, so its weight in the filled states and at the Fermi level can be too high.", "The remaining notes are on the crystal's structure and ground state.", "Pr is calculated as trivalent, with its 4f electrons held in the core, so their moment and levels are left out. Its PAW file is pslibrary's, regenerated with an added f projector that was set by agreement with VASP."], "structure": {"cell": {"a": 8.807, "c": 5.136}, "sites": [["Pr", "2a", 0, 0, 0], ["Cu", "8f", 0.25, 0.25, 0.25], ["Al", "8i", 0.3495, 0, 0], ["Al", "8j", 0.2774, 0.5, 0]], "relaxed_in": "r²SCAN", "starting_structure": "a calculated one from the Materials Project"}, "values": {"filled_shells": {"Pr 5d": {"electrons_per_atom": 2.8, "centre_eV": -2.87, "lower_mark_eV": -6.7, "upper_mark_eV": -0.6}, "Cu 3d": {"electrons_per_atom": 9.7, "centre_eV": -4.3, "lower_mark_eV": -5.4, "upper_mark_eV": -3.2}, "Al 3p": {"electrons_per_atom": 2.3, "centre_eV": -4.31, "lower_mark_eV": -8.6, "upper_mark_eV": -1.2}}, "states_at_the_fermi_level_per_eV_per_atom": 0.24, "mean_states_per_eV_per_atom_in_ranges_from_the_fermi_level": {"−1.5 to 0 eV": 0.24, "−0.3 to 0 eV": 0.22, "0 to 0.3 eV": 0.24, "0 to 1.5 eV": 0.39}, "shares_at_the_fermi_level_percent": {"Al 3p": 44, "Pr 5d": 18, "Cu 3d": 8, "the rest": 30}, "states_at_the_fermi_level_per_eV_per_atom_of_its_element": {"Pr 5d": 0.56, "Cu 3d": 0.062, "Al 3p": 0.17}}, "ground_state": {"method": "r²SCAN", "program": "our DFT code", "energy_above_hull_meV_per_atom": 1, "magnetic_order_without_4f_moments": "none"}, "notes_on_the_results": {"notes": ["Within 1.5 eV of the Fermi level the density of states, per eV and atom and averaged over about 0.1 eV, is highest (0.47) at +0.60 eV. Within 1.5 eV of the Fermi level it is lowest (0.21) at −0.20 eV."]}, "run_times": {"this_property": ["Our DFT code, r²SCAN single point with density of states (13 atoms, 8×8×8 k-mesh, 15×15×15 k-mesh for the density of states): 29 s on 16 vCPUs (AMD EPYC)."]}}